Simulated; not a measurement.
{"material": "monolayer WSi₂N₄ on Au(111)", "family": "contacts to monolayer semiconductors", "design": {"channel": "WSi2N4", "contact": "Au", "face": null}, "system": "monolayer WSi₂N₄ on Au(111)", "channel": "WSi₂N₄", "contact": "Au", "contact_structure": "fcc", "contact_face": "(111)", "method": "One unstrained sheet on a slab of the contact, relaxed in r²SCAN+rVV10 by our DFT code, with 0.1 eV of Gaussian smearing, from a structure that the learned potential PET-MAD had chosen and relaxed. The free sheet's HSE06 band edges, with spin–orbit shifts from r²SCAN in VASP, are placed by the electrostatic potential at the sheet's innermost atoms. The values are the cells' weighted mean.", "check_against_measurements": {"summary": "Against published spectra of 18 monolayers on clean conductors (such as those of Bruix et al.), hole barriers were 0.20 eV off (root mean square, and 0.64 at worst), and the change from one channel to another 0.13 eV off, while three monolayer transistors' electron barriers (Xing et al. and Liu et al.) were 0.16 to 0.63 eV under the calculated ones. The change from one contact to another is much less sure: in those spectra it was 0.23 eV off, no better than predicting no change (0.20), and in devices, mostly of thicker flakes that were calculated as one sheet, it was 0.34 eV off against 0.42, a gain that rests on one laboratory's series, with only 5 of 14 large calculated changes measured at half their size or more. One more measured contact gave no result, as its relaxation didn't settle. A later comparison, with one spectrum each of MoSSe, WSSe, PtTe₂, phosphorene, arsenene and PbI₂ (such as that of Sakano et al.), was worse: their hole barriers were 0.38 eV off (0.73 for phosphorene), and a change of channel 0.41 eV, against 0.73 for predicting none. Beyond those, only the dichalcogenides of Mo and W, PtSe₂, InSe and GaSe were compared. The other properties, the metallic compounds and most of the other contacts weren't.", "properties": {"electron barrier": {"bar": "missed, with an error of 0.23 eV in a change of contact in spectra, against 0.20 for predicting no change, though it met the bar in devices and, over all the spectra, for a change of channel", "least_change_taken_as_resolved": "0.45 eV"}, "hole barrier": {"bar": "missed, with an error of 0.23 eV in a change of contact in spectra, against 0.20 for predicting no change, though it met the bar in devices and, over all the spectra, for a change of channel", "least_change_taken_as_resolved": "0.45 eV"}}, "failed": {"a barrier's change between two contacts, against spectra": "an error in a change of 0.23 eV, against a bar of 0.40 and 0.20 for predicting no change, though it beat that against devices"}}, "limits": "This is an ideal, clean and static contact to an undoped sheet, unlike a metal that is evaporated straight onto one. The free sheet's edges are moved rigidly, which leaves out the contact's screening of the gap and the mixing of their states. Barriers read from transistors can be far lower. Only pure Fe, Co and Ni have spin, and no charge density wave is looked for, though a contact's free top layer can relax into one. The sheet can shift one thin slab's work function by up to about 0.3 eV.", "definitions": "The electron barrier is the sheet's conduction edge less the Fermi level, and the hole barrier the Fermi level less its valence edge. The spacing is between the two facing planes of atoms. The work of separation parts the two without letting either relax.", "free_sheet": {"structure": "MoSi₂N₄ type (α₁)", "lattice_A": [2.892, 2.892], "ionisation_energy_eV": 5.548, "electron_affinity_eV": 2.854}, "values": {"electron_barrier_eV": 1.449, "hole_barrier_eV": 1.245, "work_function_of_slab_underside_eV": 5.314, "vacuum_level_change_on_adding_sheet_eV": -1.007, "rigid_work_of_separation_J_per_m2": 0.49, "spacing_between_outer_planes_A": 3.181}, "cells": [{"contact_thickness": "4 planes", "contact_strains": [-0.0025, -0.0025], "area_A2": 7.24, "weight": 0.5, "values": {"electron_barrier_eV": 1.428, "hole_barrier_eV": 1.266, "work_function_of_slab_underside_eV": 5.294, "vacuum_level_change_on_adding_sheet_eV": -1.008, "rigid_work_of_separation_J_per_m2": 0.489, "spacing_between_outer_planes_A": 3.182}, "largest_force_eV_per_A": 0.032, "structure_from_learned_potential": {"cell_A": [[2.892, 0.0, 0.0], [-1.446, 2.504, 0.0], [0.0, 0.0, 31.509]], "symbols": ["W", "N", "Si", "N", "N", "Si", "N", "Au", "Au", "Au", "Au"], "positions_A": [[1.43, -0.809, 21.004], [1.429, 0.862, 22.274], [1.429, 0.861, 24.0], [2.875, 0.026, 24.508], [1.43, 0.86, 19.735], [1.431, 0.859, 18.006], [2.877, 0.024, 17.511], [0.006, 0.002, 14.335], [0.0, 1.67, 11.899], [1.446, 0.835, 9.471], [2.892, 0.0, 7.0]]}, "structure_after_dft": {"cell_A": [[2.892, 0.0, 0.0], [-1.446, 2.504, 0.0], [0.0, 0.0, 31.509]], "symbols": ["W", "N", "Si", "N", "N", "Si", "N", "Au", "Au", "Au", "Au"], "positions_A": [[1.422, -0.821, 20.966], [1.422, 0.849, 22.217], [1.422, 0.849, 23.951], [2.868, 0.015, 24.445], [1.422, 0.849, 19.716], [1.421, 0.848, 17.982], [2.867, 0.014, 17.495], [-0.003, 0.0, 14.313], [0.0, 1.67, 11.903], [1.446, 0.835, 9.554], [2.892, 0.0, 7.135]]}}, {"contact_thickness": "5 planes", "contact_strains": [-0.0025, -0.0025], "area_A2": 7.24, "weight": 0.5, "values": {"electron_barrier_eV": 1.469, "hole_barrier_eV": 1.225, "work_function_of_slab_underside_eV": 5.333, "vacuum_level_change_on_adding_sheet_eV": -1.006, "rigid_work_of_separation_J_per_m2": 0.491, "spacing_between_outer_planes_A": 3.18}, "largest_force_eV_per_A": 0.003, "structure_from_learned_potential": {"cell_A": [[2.892, 0.0, 0.0], [-1.446, 2.504, 0.0], [0.0, 0.0, 33.952]], "symbols": ["W", "N", "Si", "N", "N", "Si", "N", "Au", "Au", "Au", "Au", "Au"], "positions_A": [[0.024, 1.711, 23.448], [0.023, 3.38, 24.718], [0.023, 3.377, 26.444], [1.47, 2.543, 26.952], [0.023, 3.381, 22.179], [0.024, 3.381, 20.45], [1.47, 2.547, 19.955], [0.012, 0.004, 16.766], [0.0, 1.67, 14.324], [1.446, 0.835, 11.904], [2.892, 0.0, 9.476], [0.0, 1.67, 7.0]]}, "structure_after_dft": {"cell_A": [[2.892, 0.0, 0.0], [-1.446, 2.504, 0.0], [0.0, 0.0, 33.952]], "symbols": ["W", "N", "Si", "N", "N", "Si", "N", "Au", "Au", "Au", "Au", "Au"], "positions_A": [[0.013, 1.697, 23.39], [0.013, 3.367, 24.641], [0.013, 3.367, 26.375], [1.459, 2.532, 26.869], [0.013, 3.367, 22.139], [0.012, 3.367, 20.405], [1.458, 2.532, 19.919], [0.001, 0.002, 16.739], [0.0, 1.67, 14.329], [1.446, 0.835, 11.978], [2.892, 0.0, 9.622], [0.0, 1.67, 7.204]]}}], "run_times": ["starting structure from the learned potential PET-MAD, 2 runs (11 to 12 atoms): 20 s each on 16 vCPUs (AMD EPYC).", "r²SCAN+rVV10 relaxation in our DFT code, 2 runs (11 to 12 atoms): 80 to 101 s each on 16 vCPUs (Intel Xeon).", "r²SCAN+rVV10 single point in our DFT code, 2 runs (11 to 12 atoms): 23 to 42 s each on 16 vCPUs (AMD EPYC).", "r²SCAN+rVV10 single points on the whole and its two parts in our DFT code, 2 runs (11 to 12 atoms): 26 to 41 s each on 16 vCPUs (AMD EPYC)."]}